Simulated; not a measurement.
{"material": "amorphous SiO₂/largely crystalline HfO₂ with an oxide layer of 50% La and 50% Pr", "family": "dipole layers between amorphous silica and largely crystalline hafnia", "design": {"dopant": "Pr", "codopant": "La", "share": 50}, "added_cations_1e14_per_cm2": {"La": 3.63, "Pr": 3.63}, "method": "Learned potentials made this structure. NEP89 quenched the two films, and PET-MAD relaxed them, and then, with every mass set to 25 u, melted the middle of the stack at 5000 K, held it at 3200 K for 4.5 ps, cooled it to 1400 K in 9 ps and then to 100 K, and relaxed it. r²SCAN in our DFT code at 500 eV (PAW, Γ point, dipole correction) then relaxed it for up to 12 steps, towards 0.12 eV/Å. Atoms tagged 0 stayed where the potentials put them, and those tagged 2 moved as one body. The undoped stacks' and crystalline oxides' values were calculated beforehand in our DFT code, with the same PAW files. A threshold shift is the vacuum step of a blank, which is the same stack with a layer of HfO₂, less this stack's. The learned potential is poor for open 4f shells, so it melted La in place of Pr, and only the DFT relaxation tells the two apart. There Pr is trivalent, with its 4f electrons held in the core, so their levels are left out of the gap.", "check_against_measurements": "This method missed its check: for six elements, differences between mean shifts were 0.32 V off, where 0.25 was allowed and predicting no change gives 0.44. That supports a large change's direction, and not its size. The other quantities are unchecked. No measured shift was compared for Pr.", "limits": "There is no silicon channel, gate metal or fixed charge, and the layer was put at the interface by hand. The potentials have no explicit long-range electrostatics. PET-MAD's energies favour large dipoles more than r²SCAN's do, so it probably exaggerates differences between layers. The slab's free faces can set its gap. The melt's height is fixed by an assumed volume for each oxide, which the added thickness mostly repeats.", "note": "This is one small glass. Its step scatters from glass to glass by 0.6 to 1.2 V, depending on the layer, so only the mean of many is a prediction. A state's shares are as our DFT code divides it among the atoms, and another division would give other shares.", "caution": "Some of these results are doubtful; see the notes after them.", "zero_of_the_shifts": "The blank only adds HfO₂ to HfO₂, which should shift nothing, yet its vacuum step lies 0.26 ± 0.05 V from that of the stack with no layer, for an unknown cause. So the zero of these shifts is unsure by about that much, and those from the blank were mostly more negative than the measured ones.", "threshold_shift_of_all_cells_V": {"mean": -0.665, "standard_error": 0.074, "cells": 126, "mean_from_the_stack_with_no_layer": -0.4}, "r2SCAN": {"vacuum_step_hafnia_less_silica_eV": -0.215, "slab_gap_eV": 4.001, "highest_filled_state_shares": {"O": 0.95, "Si": 0.0, "Hf": 0.05, "La": 0.0, "Pr": 0.0}, "lowest_empty_state_shares": {"O": 0.62, "Si": 0.24, "Hf": 0.01, "La": 0.07, "Pr": 0.06}, "threshold_shift_V": -1.373, "largest_force_left_eV_per_angstrom": 0.063, "dopants": {"La": {"effective_coordination_number": 6.04, "oxygen_bond_angstrom": 2.425, "share_of_its_oxygens_on_Si": 0.33, "share_of_its_oxygens_on_Hf": 0.62}, "Pr": {"effective_coordination_number": 5.74, "oxygen_bond_angstrom": 2.411, "share_of_its_oxygens_on_Si": 0.32, "share_of_its_oxygens_on_Hf": 0.64}}, "Si_O_Si_bridges": 43, "oxygens_on_one_Si": 9, "O_O_bonds": 0}, "structure_from_the_learned_potentials": {"cell_angstrom": [10.5, 10.5, 30.0], "elements": "O Si O O Si O O O O O O O Si Si O O Si Si O O Si O O O O O O Si Si O Si Si O Si Si Si O Si O O O Si Si O O O O O Si Si O O Si Si O O O O O O Si O O O O Si O O O O Si O O O O Hf O O Hf O O O O O O O Hf O O O O O O Hf O O O O Hf O O O Hf Hf O O Hf Hf O O O O O O O O Hf O Hf O Hf Hf O Hf O Hf O Hf O Hf Hf O Hf O O Hf O Hf Hf O O Hf O Hf O O La O Pr O Pr O La La O La O Pr Pr O O O O O", "tags": "11101010001001110000010010011111101100010101111100010010000101001011001012222211221111222121212211221211112221111112122212222121211121212221121111111111111111111111", "positions_angstrom": [[4.062, 4.941, 10.516], [1.055, 1.926, 13.448], [0.7, 2.664, 12.038], [10.174, 3.996, 5.45], [7.15, 5.07, 14.27], [6.128, 1.006, 5.928], [7.802, 1.108, 14.932], [4.032, 7.667, 8.552], [0.287, 7.834, 7.766], [8.171, 8.088, 8.116], [4.99, 2.331, 9.884], [9.475, 1.37, 5.842], [5.433, 10.312, 6.823], [3.876, 3.525, 9.613], [9.886, 8.596, 10.102], [8.669, 9.832, 12.07], [9.619, 8.668, 8.516], [2.504, 10.096, 7.084], [2.319, 4.42, 5.829], [2.261, 8.677, 6.282], [0.765, 8.012, 6.222], [6.823, 6.759, 10.178], [1.303, 0.606, 6.711], [10.314, 9.224, 5.611], [8.585, 7.216, 11.972], [5.412, 8.695, 6.505], [7.575, 3.194, 5.752], [2.977, 6.03, 11.132], [5.12, 9.377, 12.054], [6.731, 5.597, 12.748], [7.023, 6.868, 11.783], [7.683, 0.558, 11.704], [10.33, 4.024, 9.978], [4.936, 7.294, 7.248], [8.512, 2.233, 14.025], [1.145, 3.667, 10.86], [6.409, 2.52, 8.055], [6.594, 1.3, 9.116], [6.242, 6.45, 7.695], [2.397, 2.968, 10.096], [8.523, 5.543, 8.674], [9.543, 8.473, 11.675], [10.264, 0.127, 6.495], [7.757, 0.999, 10.125], [2.208, 2.745, 14.239], [4.224, 9.571, 13.358], [1.245, 0.346, 13.459], [6.086, 8.098, 12.229], [9.132, 2.937, 6.159], [0.816, 5.0, 6.083], [6.099, 10.469, 8.306], [2.442, 7.417, 10.376], [6.217, 2.586, 6.43], [9.75, 4.507, 8.548], [3.547, 6.544, 12.54], [9.269, 3.171, 7.763], [0.504, 5.069, 7.681], [4.152, 6.164, 6.371], [0.719, 6.55, 5.518], [4.228, 9.32, 10.686], [3.755, 4.588, 6.602], [3.019, 7.909, 17.03], [2.544, 9.824, 8.676], [3.454, 4.271, 8.165], [2.327, 6.242, 15.011], [7.463, 6.754, 8.688], [5.797, 4.692, 15.06], [6.142, 0.178, 12.008], [3.888, 0.28, 6.682], [4.923, 3.544, 6.103], [3.258, 8.616, 9.582], [9.679, 10.195, 7.958], [0.714, 4.698, 17.131], [2.664, 2.586, 22.53], [10.438, 2.577, 22.724], [4.068, 7.827, 23.02], [2.696, 0.828, 24.48], [7.948, 0.829, 24.481], [8.32, 6.887, 16.794], [0.924, 8.745, 15.651], [10.432, 6.074, 22.729], [7.942, 4.328, 24.495], [3.522, 9.96, 18.708], [9.063, 6.078, 18.575], [3.363, 2.524, 18.714], [8.034, 3.725, 14.163], [9.315, 4.324, 23.02], [2.692, 4.326, 24.49], [0.258, 0.822, 24.539], [6.036, 2.131, 20.103], [2.656, 6.071, 22.532], [2.887, 0.488, 16.249], [7.906, 6.072, 22.534], [7.92, 6.131, 20.346], [7.915, 2.588, 22.534], [10.439, 9.572, 22.721], [3.406, 4.308, 16.449], [5.632, 1.81, 17.249], [1.406, 2.576, 24.112], [7.945, 7.825, 24.485], [1.033, 9.436, 19.113], [5.504, 7.832, 24.55], [1.867, 9.575, 17.234], [0.113, 4.754, 19.09], [6.533, 6.499, 17.318], [9.201, 4.386, 20.785], [4.068, 4.328, 23.019], [6.657, 2.58, 24.117], [5.185, 9.576, 22.728], [8.648, 2.092, 18.642], [8.889, 0.831, 20.899], [8.22, 1.843, 12.47], [9.093, 7.806, 20.939], [3.88, 4.256, 20.914], [8.16, 6.083, 15.012], [0.254, 7.825, 24.544], [2.888, 5.925, 20.368], [5.508, 0.828, 24.542], [9.32, 7.823, 23.017], [5.501, 4.328, 24.548], [7.81, 9.35, 20.428], [4.074, 0.83, 23.016], [2.693, 7.825, 24.487], [6.652, 6.077, 24.12], [5.189, 2.581, 22.727], [7.829, 2.756, 20.334], [5.182, 6.08, 22.733], [2.498, 9.737, 20.454], [2.663, 9.575, 22.531], [2.373, 5.973, 17.054], [10.278, 0.748, 19.237], [0.696, 2.72, 19.011], [1.405, 9.572, 24.112], [0.274, 0.582, 17.182], [7.915, 9.575, 22.532], [2.339, 2.677, 20.452], [0.251, 4.324, 24.546], [9.325, 0.824, 23.014], [6.655, 9.577, 24.114], [3.785, 0.846, 20.88], [1.402, 4.493, 20.644], [1.401, 6.072, 24.116], [3.509, 7.876, 20.763], [4.834, 1.08, 19.004], [6.89, 4.547, 19.659], [10.12, 2.096, 14.347], [3.621, 4.692, 14.093], [0.21, 8.412, 12.74], [4.869, 0.575, 15.198], [1.425, 6.322, 18.961], [5.078, 8.107, 18.257], [6.289, 10.09, 19.198], [1.697, 2.543, 16.747], [7.646, 0.302, 17.245], [6.653, 7.643, 20.097], [2.295, 8.236, 13.8], [8.919, 9.722, 18.865], [9.838, 9.886, 14.648], [5.454, 4.236, 17.742], [1.669, 5.093, 11.48], [1.244, 0.902, 20.693], [3.931, 5.859, 18.567], [5.693, 9.597, 16.428], [8.513, 8.736, 16.245]]}, "structure_after_r2SCAN": {"cell_angstrom": [10.5, 10.5, 30.0], "elements": "O Si O O Si O O O O O O O Si Si O O Si Si O O Si O O O O O O Si Si O Si Si O Si Si Si O Si O O O Si Si O O O O O Si Si O O Si Si O O O O O O Si O O O O Si O O O O Si O O O O Hf O O Hf O O O O O O O Hf O O O O O O Hf O O O O Hf O O O Hf Hf O O Hf Hf O O O O O O O O Hf O Hf O Hf Hf O Hf O Hf O Hf O Hf Hf O Hf O O Hf O Hf Hf O O Hf O Hf O O La O Pr O Pr O La La O La O Pr Pr O O O O O", "tags": "11101010001001110000010010011111101100010101111100010010000101001011001012222211221111222121212211221211112221111112122212222121211121212221121111111111111111111111", "positions_angstrom": [[4.033, 5.008, 10.522], [1.031, 2.064, 13.458], [0.672, 2.695, 12.006], [10.174, 3.996, 5.45], [7.1, 5.231, 14.272], [6.128, 1.006, 5.928], [7.67, 1.332, 14.831], [4.032, 7.667, 8.552], [0.287, 7.834, 7.766], [8.171, 8.088, 8.116], [4.997, 2.384, 9.898], [9.475, 1.37, 5.842], [5.433, 10.312, 6.823], [3.875, 3.576, 9.638], [9.868, 8.643, 10.107], [8.668, 9.986, 12.057], [9.619, 8.668, 8.516], [2.504, 10.096, 7.084], [2.319, 4.42, 5.829], [2.261, 8.677, 6.282], [0.765, 8.012, 6.222], [6.827, 6.826, 10.177], [1.303, 0.606, 6.711], [10.314, 9.224, 5.611], [8.545, 7.354, 12.0], [5.412, 8.695, 6.505], [7.575, 3.194, 5.752], [2.938, 6.101, 11.135], [5.108, 9.524, 12.02], [6.656, 5.742, 12.752], [6.987, 6.997, 11.785], [7.69, 0.698, 11.624], [10.329, 4.057, 9.977], [4.936, 7.294, 7.248], [8.439, 2.426, 13.935], [1.144, 3.714, 10.862], [6.409, 2.52, 8.055], [6.594, 1.3, 9.116], [6.242, 6.45, 7.695], [2.394, 3.018, 10.101], [8.523, 5.543, 8.674], [9.516, 8.593, 11.685], [10.264, 0.127, 6.495], [7.848, 1.072, 10.032], [2.123, 2.986, 14.223], [4.274, 9.855, 13.339], [1.283, 0.497, 13.512], [6.068, 8.243, 12.218], [9.132, 2.937, 6.159], [0.816, 5.0, 6.083], [6.099, 10.469, 8.306], [2.372, 7.428, 10.307], [6.217, 2.586, 6.43], [9.75, 4.507, 8.548], [3.49, 6.714, 12.508], [9.269, 3.171, 7.763], [0.504, 5.069, 7.681], [4.152, 6.164, 6.371], [0.719, 6.55, 5.518], [4.164, 9.34, 10.698], [3.755, 4.588, 6.602], [2.886, 8.314, 17.0], [2.544, 9.824, 8.676], [3.454, 4.271, 8.165], [2.27, 6.579, 14.993], [7.463, 6.754, 8.688], [5.768, 4.779, 15.061], [6.136, 0.295, 11.768], [3.888, 0.28, 6.682], [4.923, 3.544, 6.103], [3.237, 8.616, 9.578], [9.679, 10.195, 7.958], [0.588, 5.12, 17.1], [2.472, 3.057, 22.504], [10.246, 3.049, 22.699], [3.876, 8.298, 22.994], [2.504, 1.3, 24.455], [7.756, 1.3, 24.455], [8.116, 7.238, 16.755], [0.792, 9.038, 15.666], [10.24, 6.545, 22.703], [7.75, 4.799, 24.47], [3.345, 10.386, 18.678], [8.888, 6.502, 18.533], [3.195, 2.954, 18.676], [8.076, 3.95, 14.091], [9.123, 4.796, 22.994], [2.5, 4.797, 24.465], [0.065, 1.294, 24.514], [5.852, 2.653, 19.985], [2.463, 6.543, 22.507], [2.719, 0.846, 16.217], [7.713, 6.543, 22.509], [7.761, 6.586, 20.329], [7.723, 3.059, 22.509], [10.247, 10.043, 22.695], [3.277, 4.686, 16.446], [5.454, 2.198, 17.177], [1.214, 3.048, 24.086], [7.753, 8.296, 24.46], [0.862, 9.865, 19.118], [5.311, 8.303, 24.524], [1.689, 9.957, 17.224], [-0.046, 5.2, 19.047], [6.319, 6.88, 17.25], [9.035, 4.839, 20.76], [3.876, 4.8, 22.994], [6.465, 3.051, 24.091], [4.992, 10.048, 22.702], [8.474, 2.538, 18.613], [8.715, 1.294, 20.87], [8.132, 2.023, 12.382], [8.917, 8.266, 20.915], [3.697, 4.713, 20.889], [8.032, 6.3, 15.031], [0.061, 8.297, 24.519], [2.713, 6.382, 20.342], [5.316, 1.3, 24.517], [9.128, 8.294, 22.991], [5.309, 4.799, 24.523], [7.631, 9.803, 20.406], [3.882, 1.301, 22.99], [2.501, 8.296, 24.462], [6.46, 6.548, 24.094], [4.997, 3.052, 22.701], [7.658, 3.214, 20.302], [4.989, 6.551, 22.708], [2.336, 10.191, 20.43], [2.47, 10.047, 22.506], [2.256, 6.376, 17.038], [10.117, 1.19, 19.223], [0.525, 3.157, 18.984], [1.213, 10.044, 24.086], [0.122, 0.984, 17.169], [7.722, 10.047, 22.507], [2.172, 3.131, 20.423], [0.059, 4.795, 24.52], [9.133, 1.296, 22.989], [6.463, 10.048, 24.088], [3.627, 1.31, 20.845], [1.228, 4.944, 20.608], [1.209, 6.543, 24.09], [3.346, 8.334, 20.729], [4.667, 1.5, 18.966], [6.738, 5.017, 19.635], [10.038, 2.187, 14.27], [3.545, 4.951, 14.134], [0.169, 8.588, 12.762], [4.72, 0.93, 15.203], [1.262, 6.773, 18.922], [4.908, 8.524, 18.274], [6.108, 10.531, 19.204], [1.554, 2.93, 16.749], [7.493, 0.701, 17.21], [6.492, 8.083, 20.06], [2.264, 8.553, 13.841], [8.746, 10.163, 18.851], [9.708, 10.11, 14.579], [5.299, 4.618, 17.771], [1.657, 5.134, 11.5], [1.081, 1.355, 20.672], [3.778, 6.28, 18.56], [5.569, 9.939, 16.468], [8.361, 9.072, 16.185]]}, "notes_on_the_results": {"known_limit": "Where our DFT code holds a lanthanide's 4f shell in the core, it uses pslibrary's PAW files with an added f projector. That projector was set by agreement with VASP, so a repeat in VASP isn't wholly independent. "}, "run_times": ["melt and quench of 2 cells with the learned potential PET-MAD, 64 runs (164 atoms): 2,612 to 6,873 s each on 4 vCPUs (AMD EPYC, Intel Xeon).", "r²SCAN relaxation in our DFT code, 126 runs (164 atoms): 172 to 1,145 s each on 16 vCPUs (AMD EPYC, Intel Xeon).", "HSE06 single point in our DFT code, 4 runs (164 atoms): 485 to 807 s each on 16 vCPUs (AMD EPYC, Intel Xeon)."]}